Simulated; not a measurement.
{"formula": "TbNiGe3", "space_group": "Cmmm", "property": "Bader charges", "method": {"name": "r²SCAN, with Bader's analysis of the density", "program": "our DFT code", "known_error": "In our tests on ten compounds of lanthanides with 4f in the core, our DFT code's charge on the lanthanide was 0.03 to 0.08 e higher than VASP's, and no other element's differed by more."}, "notes": ["Sites are numbered by element in the order of the structure's list, and are given only where an element's atoms differ by 0.05 e or more.", "A Bader charge is not an oxidation state: in a salt it's usually smaller, and in an alloy it also counts how the atoms share the space.", "Our own script averages the atoms' charges, and gives any maximum of the density on a bond between two like atoms of a non-metal or metalloid to those atoms.", "Electrons between the atoms, as in an electride, count as an atom's unless the density has a maximum there.", "The remaining notes are on the crystal's structure and ground state.", "Tb is calculated as trivalent, with its 4f electrons held in the core, so their moment and levels are left out. Its PAW file is pslibrary's, regenerated with an added f projector that was set by agreement with VASP."], "structure": {"cell": {"a": 4.074, "b": 21.484, "c": 4.08}, "sites": [["Tb", "4i", 0, 0.1684, 0], ["Ni", "4j", 0, 0.39, 0.5], ["Ge", "4i", 0, 0.4428, 0], ["Ge", "4j", 0, 0.0574, 0.5], ["Ge", "4j", 0, 0.2836, 0.5]], "relaxed_in": "r²SCAN", "starting_structure": "a calculated one from the Materials Project"}, "values": {"mean_charges_e": {"Tb": 1.57, "Ni": -0.53, "Ge": -0.35}, "charges_of_unlike_sites_e": {"Ge1": -0.11, "Ge2": -0.1, "Ge3": -0.83}, "mean_basin_volumes_Å3": {"Tb": 17.0, "Ni": 14.0, "Ge": 19.4}}, "ground_state": {"method": "r²SCAN", "program": "our DFT code", "energy_above_hull_meV_per_atom": 0, "magnetic_order_without_4f_moments": "none"}, "run_times": {"this_property": ["Our DFT code, r²SCAN single point with Bader charges (10 atoms, 560 k-points): 57 s on 4 vCPUs (AMD EPYC)."]}}